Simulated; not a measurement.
{"formula": "SnSe", "space_group": "Pnma", "property": "core-level shift in X-ray photoemission", "of": {"line": "Sn 3d", "reference": "white tin, in space group 141"}, "method": {"name": "r²SCAN without spin–orbit coupling, with a core electron taken out of one atom in a supercell of 64 atoms, and the valence electrons relaxed (ΔSCF). Our own script subtracts the reference crystal's result", "program": "VASP 6.6.1, with our DFT code and pydefect 0.10.1 for a charged supercell's images", "known_error": "In our tests on 31 lines of mostly covalent crystals with a gap and no oxygen or halogen, it missed the measured shifts by 0.3 eV on average, usually too high, and by about 0.9 in diamond, AlN and ZnS, while in ionic oxides most shifts were about 1 eV too high."}, "notes": ["The hole leaves the supercell charged. The screening part includes a correction of +0.11 eV for its periodic images, with the electrons' permittivity of 14.2 to 16.2 that our DFT code gives in r²SCAN.", "Counted from the valence band's top, as the known error's measurements of such crystals are too, a shift tells as much of that top as of the atom's charge. Counted from the Fermi level, as most spectra are, the line would lie higher by up to that top's real distance from the conduction band. The top is r²SCAN's, whose error differs between kinds of state, so a small shift between two crystals with unlike tops may be the functional's.", "A positive shift is a higher binding energy than the reference's. The initial-state part is from the level's depth in the ground state, and the screening part is positive where the hole is screened less well than in the reference. Satellites, vibrations and surfaces are left out.", "The level's depth is from the crystal's own cell, and the screening part from two runs of the supercell with the same settings, with the hole and without. There the hole's atom is a species of its own, and the others may have softer PAW files.", "The reference was calculated at its measured structure."], "caution": "The crystal's structure or ground state is in some doubt; see the notes after the results.", "values": {"binding_energy_from_the_valence_band_top_eV": 485.45, "binding_energy_shift_eV": 0.55, "initial_state_part_eV": -0.21, "screening_part_eV": 0.75, "counted_from": "the valence band's top", "reference_counted_from": "the Fermi level"}, "structure": {"cell": {"a": 11.528, "b": 4.121, "c": 4.577}, "sites": [["Sn", "4c", 0.1179, 0.25, 0.1162], ["Se", "4c", 0.3536, 0.25, 0.0145]], "relaxed_in": "r²SCAN+rVV10", "starting_structure": "a calculated one from the Materials Project"}, "ground_state": {"method": "r²SCAN+rVV10", "program": "our DFT code", "energy_above_hull_meV_per_atom": 0, "magnetic_order": "none"}, "notes_on_the_results": {"notes": ["The remaining notes are on the crystal's structure and ground state.", "At its size, the gap in r²SCAN+rVV10 is typically 20 to 40% too narrow, by our tests, and can be under half the real one."]}, "run_times": {"this_property": ["Our DFT code, r²SCAN DFPT permittivity and Born charges with their ground state (8 atoms, 168 k-points, 440-point k-mesh for the density and further k-points of its own for the field's response): 94 s on 16 vCPUs (AMD EPYC).", "pydefect, image-charge correction: 2 s on 4 vCPUs (AMD EPYC).", "Its runs, timed or not, include those on its reference."]}}